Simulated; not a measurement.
{"material": "amorphous SiO₂/largely crystalline HfO₂ with an oxide layer of 75% Ca and 25% Mg", "family": "dipole layers between amorphous silica and largely crystalline hafnia", "design": {"dopant": "Ca", "codopant": "Mg", "share": 25}, "added_cations_1e14_per_cm2": {"Ca": 5.44, "Mg": 1.81}, "method": "Learned potentials made this structure. NEP89 quenched the two films, and PET-MAD relaxed them, and then, with every mass set to 25 u, melted the middle of the stack at 5000 K, held it at 3200 K for 4.5 ps, cooled it to 1400 K in 9 ps and then to 100 K, and relaxed it. r²SCAN at 500 eV (PAW, Γ point, dipole correction) then relaxed it for up to 12 steps, towards 0.12 eV/Å. Atoms tagged 0 stayed where the potentials put them, and those tagged 2 moved as one body. The undoped stacks' and crystalline oxides' values were calculated beforehand in the DFT code, with the same PAW files. A threshold shift is the vacuum step of a blank, which is the same stack with a layer of HfO₂, less this stack's.", "check_against_measurements": "This method missed its check: for six elements, differences between mean shifts were 0.32 V off, where 0.25 was allowed and predicting no change gives 0.44. That supports a large change's direction, and not its size. The other quantities are unchecked. No measured shift was compared for Ca.", "limits": "There is no silicon channel, gate metal or fixed charge, and the layer was put at the interface by hand. The potentials have no explicit long-range electrostatics. PET-MAD's energies favour large dipoles more than r²SCAN's do, so it probably exaggerates differences between layers. The slab's free faces can set its gap. The melt's height is fixed by an assumed volume for each oxide, which the added thickness mostly repeats.", "note": "This is one small glass. Its step scatters from glass to glass by 0.6 to 1.2 V, depending on the layer, so only the mean of many is a prediction. A state's shares are as the DFT code divides it among the atoms, and another division would give other shares.", "zero_of_the_shifts": "The blank only adds HfO₂ to HfO₂, which should shift nothing, yet its vacuum step lies 0.26 ± 0.05 V from that of the stack with no layer, for an unknown cause. So the zero of these shifts is unsure by about that much, and those from the blank were mostly more negative than the measured ones.", "threshold_shift_of_all_cells_V": {"mean": -0.756, "standard_error": 0.079, "cells": 127, "mean_from_the_stack_with_no_layer": -0.495}, "r2SCAN": {"vacuum_step_hafnia_less_silica_eV": 1.246, "slab_gap_eV": 3.968, "highest_filled_state_shares": {"Si": 0.0, "O": 0.95, "Hf": 0.05, "Ca": 0.0, "Mg": 0.0}, "lowest_empty_state_shares": {"Si": 0.27, "O": 0.69, "Hf": 0.0, "Ca": 0.03, "Mg": 0.0}, "threshold_shift_V": -1.643, "largest_force_left_eV_per_angstrom": 0.059, "dopants": {"Ca": {"effective_coordination_number": 5.24, "oxygen_bond_angstrom": 2.374, "share_of_its_oxygens_on_Si": 0.72, "share_of_its_oxygens_on_Hf": 0.32}, "Mg": {"effective_coordination_number": 3.93, "oxygen_bond_angstrom": 2.006, "share_of_its_oxygens_on_Si": 0.5, "share_of_its_oxygens_on_Hf": 0.75}}, "Si_O_Si_bridges": 41, "oxygens_on_one_Si": 14, "O_O_bonds": 0}, "structure_from_the_learned_potentials": {"cell_angstrom": [10.5, 10.5, 30.0], "elements": "Si O O Si Si Si Si O O Si Si O Si O O O O O O Si O O Si O O O O Si O Si O Si O O O O O O Si O O O Si O Si O Si Si O Si O Si Si O O Si O O O O O O O Si O Si O O O O O O O O O O Hf O O O O O O Hf Hf O Hf Hf Hf Hf O Hf O O Hf Hf Hf O O O O O O Hf Hf O O O O O O O Hf O O Hf O O O O O Hf O Hf O O O O O O O Hf O Hf O Hf Hf O O O Hf O Hf Hf O Ca O O Ca Ca Mg O O Ca O Ca O Mg Ca O", "tags": "1110011111001010100011011001101010001010101110000111001010011011011101011112112112111111121112112111212211211121221112212111221212211211211122111111111111111111", "positions_angstrom": [[7.107, 3.394, 16.37], [4.482, 4.107, 11.267], [3.488, 8.16, 11.772], [3.596, 3.694, 6.875], [5.059, 10.08, 8.695], [10.123, 6.648, 11.022], [9.857, 5.192, 13.722], [6.268, 4.13, 19.68], [9.451, 7.663, 17.493], [1.853, 8.401, 11.972], [6.963, 6.134, 8.462], [6.933, 4.547, 8.753], [0.187, 0.308, 11.362], [4.485, 0.013, 5.484], [8.738, 7.56, 11.327], [4.47, 0.942, 7.998], [2.601, 1.1, 16.086], [0.477, 1.61, 8.142], [4.698, 9.013, 7.547], [1.615, 8.083, 7.334], [3.545, 4.905, 13.824], [10.038, 5.881, 9.613], [4.222, 6.594, 6.828], [0.561, 1.854, 11.077], [7.888, 3.439, 11.102], [10.227, 4.294, 7.484], [6.672, 10.283, 8.861], [4.63, 9.277, 11.569], [2.077, 3.626, 12.069], [5.058, 1.201, 6.481], [6.48, 6.541, 12.469], [3.952, 9.093, 6.083], [9.893, 10.413, 9.951], [4.401, 7.62, 5.547], [2.312, 8.982, 6.124], [0.42, 6.954, 7.261], [10.466, 6.15, 14.836], [8.428, 6.353, 7.76], [4.35, 3.136, 9.886], [5.656, 6.439, 7.57], [9.555, 0.214, 12.49], [4.059, 3.789, 8.422], [5.223, 1.077, 13.52], [3.139, 2.123, 10.264], [7.225, 3.266, 9.69], [4.502, 2.638, 6.031], [7.608, 0.792, 7.962], [0.862, 3.185, 7.959], [8.03, 2.126, 8.834], [7.101, 7.461, 11.293], [1.541, 9.974, 11.582], [1.735, 2.854, 10.694], [9.959, 5.845, 8.0], [2.048, 3.235, 6.859], [0.938, 7.581, 10.882], [10.395, 0.1, 8.395], [6.722, 6.981, 9.813], [1.39, 3.783, 9.386], [3.802, 5.15, 6.226], [4.37, 9.845, 10.083], [4.44, 10.453, 12.632], [8.996, 0.065, 7.533], [10.088, 3.667, 14.177], [3.571, 3.855, 12.655], [0.916, 9.347, 8.134], [7.165, 6.693, 14.006], [5.799, 2.432, 9.882], [6.273, 8.895, 11.521], [6.688, 1.162, 6.646], [7.728, 8.176, 14.236], [2.917, 7.122, 7.742], [10.284, 5.559, 12.188], [1.497, 1.153, 20.052], [3.824, 7.422, 21.137], [1.085, 8.74, 20.044], [6.819, 0.287, 24.516], [5.296, 6.981, 16.748], [8.316, 4.411, 16.945], [8.749, 6.063, 22.876], [9.242, 2.41, 19.556], [7.362, 2.974, 14.875], [10.013, 4.023, 22.134], [1.925, 6.959, 18.553], [5.992, 10.241, 19.734], [7.897, 7.957, 18.6], [9.297, 5.366, 19.784], [0.7, 8.459, 17.848], [5.402, 6.276, 19.94], [0.218, 2.408, 20.973], [5.347, 5.864, 23.385], [9.148, 7.763, 20.647], [5.641, 2.405, 21.63], [4.0, 10.13, 20.597], [3.66, 9.455, 23.344], [3.063, 8.574, 19.618], [10.357, 5.899, 21.464], [7.686, 7.642, 22.169], [7.344, 2.278, 17.58], [4.19, 8.338, 15.779], [8.607, 0.166, 15.854], [6.732, 4.865, 24.359], [8.228, 5.471, 13.767], [0.452, 7.564, 22.639], [5.579, 9.906, 23.325], [2.321, 5.02, 18.238], [6.579, 8.274, 20.4], [7.493, 2.73, 22.426], [6.383, 6.047, 21.67], [3.811, 5.666, 16.938], [4.042, 2.496, 20.384], [2.071, 2.526, 22.26], [3.1, 2.885, 17.96], [2.824, 0.598, 22.088], [6.145, 7.934, 23.496], [6.721, 6.292, 18.381], [3.919, 10.196, 16.475], [0.07, 10.384, 18.093], [6.465, 0.319, 21.708], [4.705, 4.15, 22.362], [4.632, 7.818, 18.64], [3.593, 6.595, 23.887], [2.917, 4.067, 21.294], [1.498, 4.626, 16.517], [8.923, 0.917, 17.673], [8.628, 9.321, 22.787], [9.972, 0.855, 22.231], [6.361, 1.683, 19.834], [8.984, 2.45, 24.465], [1.282, 8.49, 16.049], [1.92, 5.689, 21.853], [4.54, 1.341, 22.912], [8.165, 4.039, 18.997], [7.888, 10.04, 18.889], [8.262, 0.979, 23.346], [6.719, 8.53, 17.032], [10.305, 9.276, 21.579], [8.386, 4.106, 23.56], [2.612, 9.855, 18.045], [1.322, 3.969, 19.891], [4.321, 2.503, 13.417], [2.543, 7.722, 22.643], [1.538, 9.653, 22.392], [5.083, 2.656, 18.551], [1.614, 1.329, 17.929], [6.662, 1.366, 12.866], [2.294, 6.677, 15.08], [10.454, 2.222, 17.049], [6.142, 6.166, 15.103], [3.432, 3.493, 15.702], [6.688, 3.854, 12.907], [7.008, 9.615, 15.442], [1.405, 8.033, 13.42], [3.84, 5.068, 19.68], [7.676, 0.497, 11.154], [5.36, 0.426, 15.016], [10.056, 8.403, 14.697], [5.536, 3.652, 16.731], [10.22, 4.097, 16.15], [9.107, 1.671, 14.213], [5.031, 0.566, 17.982]]}, "structure_after_r2SCAN": {"cell_angstrom": [10.5, 10.5, 30.0], "elements": "Si O O Si Si Si Si O O Si Si O Si O O O O O O Si O O Si O O O O Si O Si O Si O O O O O O Si O O O Si O Si O Si Si O Si O Si Si O O Si O O O O O O O Si O Si O O O O O O O O O O Hf O O O O O O Hf Hf O Hf Hf Hf Hf O Hf O O Hf Hf Hf O O O O O O Hf Hf O O O O O O O Hf O O Hf O O O O O Hf O Hf O O O O O O O Hf O Hf O Hf Hf O O O Hf O Hf Hf O Ca O O Ca Ca Mg O O Ca O Ca O Mg Ca O", "tags": "1110011111001010100011011001101010001010101110000111001010011011011101011112112112111111121112112111212211211121221112212111221212211211211122111111111111111111", "positions_angstrom": [[7.198, 3.631, 16.42], [4.507, 4.164, 11.221], [3.535, 8.262, 11.862], [3.596, 3.694, 6.875], [5.059, 10.08, 8.695], [10.185, 6.703, 11.021], [9.918, 5.317, 13.751], [6.418, 4.372, 19.766], [9.55, 7.922, 17.514], [1.888, 8.488, 12.01], [6.963, 6.134, 8.462], [6.933, 4.547, 8.753], [0.202, 0.36, 11.368], [4.485, 0.013, 5.484], [8.792, 7.616, 11.276], [4.47, 0.942, 7.998], [2.796, 1.334, 16.15], [0.477, 1.61, 8.142], [4.698, 9.013, 7.547], [1.615, 8.083, 7.334], [3.656, 5.002, 13.783], [10.09, 5.931, 9.606], [4.222, 6.594, 6.828], [0.574, 1.904, 11.082], [7.877, 3.469, 11.109], [10.227, 4.294, 7.484], [6.672, 10.283, 8.861], [4.689, 9.349, 11.582], [2.133, 3.67, 12.075], [5.058, 1.201, 6.481], [6.541, 6.658, 12.491], [3.952, 9.093, 6.083], [9.912, 10.445, 9.955], [4.401, 7.62, 5.547], [2.312, 8.982, 6.124], [0.42, 6.954, 7.261], [10.561, 6.279, 14.836], [8.428, 6.353, 7.76], [4.365, 3.152, 9.891], [5.656, 6.439, 7.57], [9.566, 0.288, 12.485], [4.059, 3.789, 8.422], [5.342, 1.198, 13.531], [3.155, 2.143, 10.273], [7.227, 3.273, 9.697], [4.502, 2.638, 6.031], [7.608, 0.792, 7.962], [0.862, 3.185, 7.959], [8.03, 2.126, 8.834], [7.158, 7.522, 11.272], [1.57, 10.041, 11.557], [1.761, 2.89, 10.712], [9.959, 5.845, 8.0], [2.048, 3.235, 6.859], [1.016, 7.621, 10.912], [10.395, 0.1, 8.395], [6.745, 6.98, 9.816], [1.39, 3.783, 9.386], [3.802, 5.15, 6.226], [4.366, 9.841, 10.078], [4.599, 10.579, 12.592], [8.996, 0.065, 7.533], [10.11, 3.789, 14.212], [3.634, 3.922, 12.644], [0.916, 9.347, 8.134], [7.238, 6.864, 14.032], [5.806, 2.429, 9.874], [6.33, 8.959, 11.468], [6.688, 1.162, 6.646], [7.809, 8.348, 14.233], [2.917, 7.122, 7.742], [10.326, 5.618, 12.19], [1.62, 1.412, 20.081], [3.965, 7.661, 21.185], [1.209, 9.003, 20.087], [6.966, 0.533, 24.575], [5.385, 7.19, 16.804], [8.423, 4.638, 16.956], [8.896, 6.31, 22.934], [9.364, 2.647, 19.612], [7.348, 3.197, 14.909], [10.16, 4.269, 22.193], [2.03, 7.172, 18.642], [6.125, 10.496, 19.808], [7.999, 8.197, 18.645], [9.42, 5.592, 19.831], [0.81, 8.667, 17.921], [5.533, 6.506, 20.005], [0.34, 2.658, 21.034], [5.494, 6.11, 23.444], [9.287, 8.0, 20.706], [5.793, 2.661, 21.7], [4.131, 10.368, 20.636], [3.807, 9.701, 23.402], [3.188, 8.799, 19.673], [10.5, 6.143, 21.524], [7.833, 7.888, 22.228], [7.481, 2.497, 17.597], [4.304, 8.552, 15.834], [8.707, 0.379, 15.876], [6.878, 5.111, 24.418], [8.299, 5.643, 13.783], [0.598, 7.811, 22.698], [5.726, 10.152, 23.384], [2.418, 5.231, 18.309], [6.708, 8.512, 20.431], [7.64, 2.976, 22.485], [6.522, 6.302, 21.723], [3.884, 5.898, 16.95], [4.175, 2.735, 20.462], [2.218, 2.773, 22.319], [3.202, 3.132, 18.025], [2.97, 0.845, 22.147], [6.292, 8.18, 23.554], [6.837, 6.526, 18.427], [4.071, 10.414, 16.562], [0.2, 10.601, 18.107], [6.612, 0.565, 21.767], [4.852, 4.397, 22.421], [4.728, 8.026, 18.672], [3.74, 6.841, 23.946], [3.06, 4.312, 21.368], [1.6, 4.849, 16.57], [9.048, 1.131, 17.702], [8.775, 9.567, 22.846], [10.119, 1.101, 22.29], [6.492, 1.935, 19.891], [9.131, 2.697, 24.524], [1.4, 8.648, 16.12], [2.067, 5.936, 21.912], [4.687, 1.587, 22.971], [8.295, 4.273, 19.036], [8.005, 10.282, 18.92], [8.408, 1.226, 23.405], [6.809, 8.76, 17.081], [10.452, 9.513, 21.66], [8.533, 4.352, 23.619], [2.732, 10.068, 18.088], [1.448, 4.227, 19.967], [4.427, 2.597, 13.383], [2.69, 7.968, 22.702], [1.685, 9.9, 22.45], [5.185, 2.91, 18.645], [1.745, 1.544, 17.987], [6.8, 1.496, 12.918], [2.386, 6.854, 15.157], [10.589, 2.446, 17.129], [6.213, 6.363, 15.132], [3.557, 3.726, 15.78], [6.718, 4.057, 12.944], [7.124, 9.789, 15.481], [1.419, 8.179, 13.461], [3.981, 5.281, 19.706], [7.701, 0.557, 11.182], [5.472, 0.566, 15.021], [10.131, 8.541, 14.836], [5.648, 3.92, 16.838], [10.341, 4.256, 16.182], [9.004, 1.83, 14.157], [5.15, 0.821, 18.048]]}, "run_times": ["melt and quench of 2 cells with the learned potential PET-MAD, 64 runs (160 atoms): 1,933 to 5,438 s each on 4 vCPUs (AMD EPYC, Intel Xeon).", "r²SCAN relaxation, 127 runs (160 atoms): 93 to 488 s each on 16 vCPUs (AMD EPYC, Intel Xeon).", "HSE06 single point, 4 runs (160 atoms): 426 to 916 s each on 16 vCPUs (AMD EPYC, Intel Xeon)."]}